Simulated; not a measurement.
{"formula": "CsK2TeCl", "space_group": "Cmcm", "property": "Bader charges", "method": {"name": "r²SCAN+rVV10, with Bader's analysis of the density", "program": "our DFT code", "known_error": "In our tests on over 100 crystals, our DFT code's and VASP's mean charges of an element differed by 0.01 e in the median, and by about 0.3 e at most, in perchlorates, where our DFT code's match a calculation with all the electrons."}, "notes": ["A Bader charge is not an oxidation state: in a salt it's usually smaller, and in an alloy it also counts how the atoms share the space.", "Our own script averages the atoms' charges, and gives any maximum of the density on a bond between two like atoms of a non-metal or metalloid to those atoms.", "The values leave out spin–orbit coupling.", "The remaining notes are on the crystal's structure and ground state.", "The gap in r²SCAN+rVV10 is typically 20 to 30% too narrow, by our tests."], "values": {"mean_charges_e": {"Cs": 0.83, "K": 0.78, "Te": -1.51, "Cl": -0.87}, "mean_basin_volumes_Å3": {"Cs": 44.7, "K": 24.2, "Te": 68.9, "Cl": 42.7}}, "structure": {"cell": {"a": 5.019, "b": 16.934, "c": 10.118}, "sites": [["Cs", "4c", 0, 0.4422, 0.25], ["K", "8f", 0, 0.1716, 0.0651], ["Te", "4c", 0, 0.7541, 0.25], ["Cl", "4a", 0, 0, 0]], "relaxed_in": "r²SCAN+rVV10", "starting_structure": "a calculated one from the Alexandria database"}, "ground_state": {"method": "r²SCAN+rVV10", "program": "our DFT code", "energy_above_hull_meV_per_atom": 74, "magnetic_order": "none"}, "notes_on_the_results": {"notes": ["The basins leave out 5% of the cell, where the density is under 0.001 electrons per bohr³."]}, "run_times": {"this_property": ["Our DFT code, r²SCAN+rVV10 single point with Bader charges (10 atoms, 96 k-points): 49 s on 4 vCPUs (Intel Xeon)."]}}